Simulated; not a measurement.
{"material": "amorphous Zr₀.₇Ti₀.₃O₂ on Si", "family": "amorphous insulators on silicon, germanium and other cubic channels", "design": {"channel": "Si", "host": "Zr", "guest": "Ti", "share": 0.3, "nitrogen": 0}, "what": "one periodic stack of amorphous Zr₀.₇Ti₀.₃O₂ and Si(001), with two interfaces", "formula": "Ti11Zr26O90Si88", "method": "A stack is periodic, with two abrupt interfaces on Si(001), and has no native oxide, interlayer, hydrogen or fixed charge. The insulator has just enough extra anions to take the electrons of the faces' cut bonds. The insulator was melted and quenched between the faces by the learned potential PET-MAD, with every mass set to 25 u, under restraints that keep the channel whole, its back bonds free of anions, the anions apart and the film unpolarised. Then r²SCAN relaxed it for up to about eight steps at one k-point, with the channel's inner planes held, and lined up the two sides by the potentials at their atoms. The insulator's edges are medians over 6 cells of the glass alone, which PET-MAD quenched and r²SCAN relaxed. They are from PBE0 with 1/ε∞ of exact exchange, in one snapshot of PET-MAD's zero-point and 300 K vibrations. The channel's edges are HSE06's at r²SCAN's lattice, with the valence edge raised as spin–orbit coupling raises r²SCAN's. The code is our DFT code, but for the channel's lattice and spin–orbit shift and the glass's ε∞, which are VASP's.", "check_against_measurements": {"summary": "This method failed its check, against internal photoemission from one group on 12 channels and photoemission from seven groups on silicon. Between channels, a change in the insulator's conduction edge over the channel's valence edge was 0.68 eV off (root mean square), where 0.5 was allowed and predicting no change gives 0.70. A change of insulator was 0.69 eV off for electrons, against 0.64, and 0.87 for holes, against 0.92. Without silica, both were about twice as far off as predicting no change. Against internal photoemission, the conduction edges of insulators other than silica lay 0.5 eV too low on silicon, on average, and 0.5 eV too high on germanium. Barriers for holes were 0.7 eV too high on average, and Al₂O₃'s and HfO₂'s on silicon 0.9 to 2.3 eV too high. Nine of the alloy channels weren't compared, SiGe among them. The channel's gap, which the barrier for electrons subtracts, is unchecked, as are the density, the permittivity and the bonds.", "properties": {}}, "caveats": ["The potential feels no long-range field, and it sets where the ions near the interface end up, and so the interface's dipole. Melting eight pairs again in r²SCAN moved their mean barriers by up to 0.7 eV, and the standard errors leave that out.", "A stack has a gap if r²SCAN gives it over 0.3 eV at its one k-point. The others are averaged in, and the mean is unsound if they are the majority.", "By our own rule, a cell is partly crystallised if its cations' strongest Bragg peak is over half a perfect crystal's. Glassy ones have 0.15 to 0.4 of it, and some lie between.", "The hybrid's gaps of these glasses can miss those of real films by about 2 eV either way. Silica's is 9.9 eV against a measured 8.9 (Afanas'ev and Stesmans, 2000)."], "why_null": "On silicon, melts by this potential put the conduction edges of Al₂O₃, AlN and ZrO₂ 0.9 to 1.7 eV below those from internal photoemission, so such melts' barriers are left null where the cations are mostly Al or mostly Zr.", "against_photoemission": "This very pair wasn't compared. In the check's ZrO₂ on Si, the insulator's conduction edge over the channel's valence edge is 0.57 eV below the median of 3 series of measurements (whose values span 1.0 eV), and the barrier for holes is 0.30 eV above the median of 3 series of measurements (whose values span 0.6 eV). This design may miss by another amount.", "this_stack": {"electron_barrier_ev": null, "hole_barrier_ev": null, "r2scan_gap_at_one_k_point_ev": 0.842}, "mean_of_all_stacks": {"electron_barrier_ev": null, "hole_barrier_ev": null, "percent_with_a_gap": 70.0}, "partly_crystallised": false, "strongest_bragg_peak_of_the_cations": 0.25, "mean_atom_of_the_channel_faces": {"bonds_to_insulator_anions": 2.0, "bonds_to_insulator_cations": 0.0, "bonds_along_the_face": 0.0, "share_with_under_four_bonds": 0.0}, "largest_force_left_ev_angstrom": 0.272, "quench_ps": 14.1, "structure_from_learned_potential": {"lattice_angstrom": [[10.88, 0.0, 0.0], [0.0, 10.88, 0.0], [0.0, 0.0, 30.044]], "sites_fractional": [["Si", 0.9804, 0.9901, 0.4562], ["Si", 0.2569, 0.2643, 0.4486], ["Si", 0.0076, 0.5284, 0.4507], ["Si", 0.2211, 0.7349, 0.4518], ["Si", 0.5044, 0.009, 0.4438], ["Si", 0.7175, 0.2179, 0.454], ["Si", 0.4708, 0.4775, 0.4475], ["Si", 0.7817, 0.7704, 0.4534], ["Si", 0.1146, 0.378, 0.408], ["Si", 0.3702, 0.1292, 0.4031], ["Si", 0.1232, 0.8855, 0.409], ["Si", 0.367, 0.6275, 0.407], ["Si", 0.6228, 0.3705, 0.4083], ["Si", 0.8699, 0.1239, 0.4093], ["Si", 0.6291, 0.8686, 0.4077], ["Si", 0.8722, 0.6295, 0.4036], ["Si", 0.9947, 0.2489, 0.3633], ["Si", 0.2476, 0.9997, 0.3613], ["Si", 0.0031, 0.7549, 0.3617], ["Si", 0.2453, 0.4984, 0.362], ["Si", 0.5003, 0.2519, 0.3605], ["Si", 0.7497, 0.9981, 0.3622], ["Si", 0.4993, 0.7481, 0.3629], ["Si", 0.7467, 0.4981, 0.3626], ["Si", 0.125, 0.125, 0.3169], ["Si", 0.375, 0.375, 0.3169], ["Si", 0.125, 0.625, 0.3169], ["Si", 0.375, 0.875, 0.3169], ["Si", 0.625, 0.125, 0.3169], ["Si", 0.875, 0.375, 0.3169], ["Si", 0.625, 0.625, 0.3169], ["Si", 0.875, 0.875, 0.3169], ["Si", 0.0, 0.0, 0.2716], ["Si", 0.25, 0.25, 0.2716], ["Si", 0.0, 0.5, 0.2716], ["Si", 0.25, 0.75, 0.2716], ["Si", 0.5, 0.0, 0.2716], ["Si", 0.75, 0.25, 0.2716], ["Si", 0.5, 0.5, 0.2716], ["Si", 0.75, 0.75, 0.2716], ["Si", 0.125, 0.375, 0.2263], ["Si", 0.375, 0.125, 0.2263], ["Si", 0.125, 0.875, 0.2263], ["Si", 0.375, 0.625, 0.2263], ["Si", 0.625, 0.375, 0.2263], ["Si", 0.875, 0.125, 0.2263], ["Si", 0.625, 0.875, 0.2263], ["Si", 0.875, 0.625, 0.2263], ["Si", 0.0, 0.25, 0.1811], ["Si", 0.25, 0.0, 0.1811], ["Si", 0.0, 0.75, 0.1811], ["Si", 0.25, 0.5, 0.1811], ["Si", 0.5, 0.25, 0.1811], ["Si", 0.75, 0.0, 0.1811], ["Si", 0.5, 0.75, 0.1811], ["Si", 0.75, 0.5, 0.1811], ["Si", 0.125, 0.125, 0.1358], ["Si", 0.375, 0.375, 0.1358], ["Si", 0.125, 0.625, 0.1358], ["Si", 0.375, 0.875, 0.1358], ["Si", 0.625, 0.125, 0.1358], ["Si", 0.875, 0.375, 0.1358], ["Si", 0.625, 0.625, 0.1358], ["Si", 0.875, 0.875, 0.1358], ["Si", 0.0004, 1.0, 0.0886], ["Si", 0.2498, 0.2494, 0.0893], ["Si", 0.0016, 0.4989, 0.0884], ["Si", 0.2496, 0.751, 0.0905], ["Si", 0.503, 0.9982, 0.0917], ["Si", 0.7541, 0.2469, 0.0911], ["Si", 0.5028, 0.4992, 0.0897], ["Si", 0.752, 0.7483, 0.0883], ["Si", 0.1258, 0.3696, 0.0415], ["Si", 0.3812, 0.1238, 0.0469], ["Si", 0.1277, 0.8768, 0.0432], ["Si", 0.3781, 0.6276, 0.0456], ["Si", 0.6331, 0.3729, 0.0462], ["Si", 0.8767, 0.1263, 0.0429], ["Si", 0.6264, 0.8774, 0.0445], ["Si", 0.8789, 0.6268, 0.0411], ["Si", 0.9825, 0.2625, 0.9936], ["Si", 0.2795, 0.9816, 0.0011], ["Si", 0.027, 0.7336, 0.9953], ["Si", 0.233, 0.5236, 0.0016], ["Si", 0.5239, 0.231, 0.0026], ["Si", 0.7265, 0.0248, 0.9992], ["Si", 0.4805, 0.7743, 0.0003], ["Si", 0.7787, 0.4708, 0.9997], ["Zr", 0.1184, 0.1233, 0.5557], ["O", 0.8534, 0.2472, 0.6663], ["O", 0.9254, 0.7804, 0.8373], ["O", 0.1998, 0.6633, 0.6835], ["O", 0.1781, 0.5361, 0.6141], ["O", 0.901, 0.4991, 0.706], ["O", 0.8037, 0.2019, 0.8862], ["O", 0.2473, 0.264, 0.892], ["O", 0.4709, 0.3001, 0.8587], ["O", 0.4177, 0.3454, 0.7743], ["O", 0.1801, 0.6806, 0.8541], ["O", 0.0325, 0.0509, 0.5014], ["Ti", 0.5707, 0.6385, 0.741], ["O", 0.377, 0.4441, 0.662], ["O", 0.6848, 0.2117, 0.596], ["Zr", 0.1409, 0.1073, 0.9049], ["Zr", 0.0351, 0.4394, 0.7592], ["Ti", 0.8215, 0.0429, 0.8973], ["O", 0.6256, 0.9294, 0.6489], ["Zr", 0.38, 0.3855, 0.9124], ["O", 0.2565, 0.7646, 0.5044], ["O", 0.0047, 0.721, 0.5615], ["O", 0.3823, 0.9996, 0.6747], ["O", 0.4582, 0.8825, 0.83], ["O", 0.7118, 0.4483, 0.8244], ["Ti", 0.5397, 0.5868, 0.5524], ["O", 0.6549, 0.1914, 0.8003], ["Ti", 0.08, 0.1223, 0.7769], ["O", 0.9507, 0.5109, 0.8114], ["O", 0.466, 0.2947, 0.9591], ["O", 0.7584, 0.6983, 0.4998], ["O", 0.8771, 0.9419, 0.6618], ["Zr", 0.29, 0.949, 0.8167], ["Ti", 0.9069, 0.9441, 0.8089], ["O", 0.6022, 0.2282, 0.6997], ["O", 0.1581, 0.1416, 0.6453], ["Zr", 0.179, 0.6479, 0.5569], ["O", 0.9409, 0.5011, 0.4982], ["O", 0.4682, 0.6087, 0.7904], ["O", 0.0346, 0.9787, 0.5972], ["Zr", 0.5498, 0.0412, 0.6909], ["O", 0.5109, 0.5201, 0.889], ["O", 0.4192, 0.9407, 0.4796], ["O", 0.5415, 0.7229, 0.9548], ["Zr", 0.3552, 0.6278, 0.644], ["O", 0.5739, 0.9662, 0.7482], ["O", 0.0077, 0.7739, 0.9436], ["Zr", 0.2257, 0.3263, 0.6489], ["O", 0.0404, 0.1193, 0.7176], ["O", 0.2313, 0.0484, 0.9568], ["O", 0.2626, 0.0176, 0.558], ["Zr", 0.5759, 0.0112, 0.8119], ["O", 0.7785, 0.9779, 0.9513], ["Ti", 0.9248, 0.857, 0.6037], ["O", 0.7469, 0.2495, 0.5054], ["O", 0.214, 0.2315, 0.4993], ["Zr", 0.8494, 0.7935, 0.7092], ["O", 0.1023, 0.6443, 0.4572], ["Zr", 0.3183, 0.3757, 0.5365], ["Zr", 0.6047, 0.1623, 0.5417], ["Zr", 0.7958, 0.2687, 0.8227], ["O", 0.9807, 0.9926, 0.8851], ["O", 0.8009, 0.9363, 0.5719], ["O", 0.3763, 0.8744, 0.9851], ["O", 0.364, 0.3723, 0.4615], ["Zr", 0.8216, 0.325, 0.605], ["O", 0.1049, 0.4041, 0.6884], ["Zr", 0.3741, 0.886, 0.5414], ["O", 0.5332, 0.9928, 0.5593], ["O", 0.1808, 0.5605, 0.767], ["O", 0.3154, 0.4653, 0.8396], ["O", 0.7175, 0.6733, 0.8758], ["Zr", 0.857, 0.6022, 0.5453], ["O", 0.1773, 0.1162, 0.8349], ["Zr", 0.524, 0.4439, 0.8229], ["O", 0.8328, 0.9233, 0.7569], ["O", 0.2854, 0.4899, 0.9532], ["O", 0.3293, 0.2291, 0.6934], ["O", 0.7139, 0.5205, 0.9546], ["O", 0.2092, 0.9238, 0.8789], ["O", 0.3048, 0.7529, 0.5923], ["O", 0.5127, 0.5285, 0.4957], ["O", 0.9266, 0.1223, 0.8076], ["Ti", 0.2771, 0.6143, 0.811], ["O", 0.6083, 0.4701, 0.7333], ["Ti", 0.1584, 0.7671, 0.7309], ["O", 0.0701, 0.9407, 0.7925], ["O", 0.5281, 0.7553, 0.5448], ["Ti", 0.2363, 0.0536, 0.6962], ["O", 0.4113, 0.1032, 0.8163], ["O", 0.9531, 0.7324, 0.6514], ["O", 0.0252, 0.1994, 0.9471], ["Zr", 0.9739, 0.1009, 0.654], ["O", 0.6944, 0.5107, 0.5654], ["O", 0.2007, 0.5073, 0.5184], ["Zr", 0.0691, 0.8045, 0.8821], ["O", 0.9156, 0.5002, 0.6054], ["O", 0.1369, 0.2943, 0.782], ["Ti", 0.7008, 0.5971, 0.6339], ["Zr", 0.3025, 0.2579, 0.8235], ["O", 0.1263, 0.6235, 0.9913], ["O", 0.6225, 0.1274, 0.9853], ["Zr", 0.6436, 0.8612, 0.5892], ["Zr", 0.4635, 0.3454, 0.7117], ["O", 0.3953, 0.5224, 0.5743], ["O", 0.7749, 0.7193, 0.5961], ["O", 0.8794, 0.8809, 0.4651], ["O", 0.6058, 0.1092, 0.4667], ["O", 0.8811, 0.3708, 0.9826], ["O", 0.9965, 0.7179, 0.7376], ["O", 0.2484, 0.0646, 0.757], ["O", 0.4733, 0.2747, 0.5374], ["O", 0.2706, 0.7866, 0.7769], ["O", 0.7061, 0.432, 0.6492], ["O", 0.8752, 0.318, 0.7615], ["Zr", 0.7678, 0.3651, 0.7107], ["Zr", 0.8139, 0.6282, 0.8218], ["O", 0.2192, 0.288, 0.5819], ["O", 0.7242, 0.6941, 0.7686], ["O", 0.548, 0.6476, 0.6192], ["O", 0.7444, 0.9755, 0.8476], ["O", 0.7082, 0.6834, 0.6856], ["Zr", 0.0323, 0.5679, 0.6584], ["Ti", 0.622, 0.6159, 0.9189], ["O", 0.967, 0.2117, 0.5921], ["O", 0.4566, 0.674, 0.7004], ["O", 0.1556, 0.9038, 0.6966]]}, "structure_after_r2scan": {"lattice_angstrom": [[10.88, 0.0, 0.0], [0.0, 10.88, 0.0], [0.0, 0.0, 30.044]], "sites_fractional": [["Si", 0.9786, 0.9849, 0.4559], ["Si", 0.2605, 0.2645, 0.4514], ["Si", 0.0103, 0.5306, 0.453], ["Si", 0.221, 0.7337, 0.4507], ["Si", 0.5068, 0.0119, 0.4442], ["Si", 0.7197, 0.2201, 0.455], ["Si", 0.4701, 0.4749, 0.4486], ["Si", 0.7808, 0.7683, 0.4545], ["Si", 0.1173, 0.3785, 0.4107], ["Si", 0.37, 0.1297, 0.4041], ["Si", 0.1225, 0.8837, 0.4088], ["Si", 0.3656, 0.6234, 0.4074], ["Si", 0.6233, 0.3708, 0.4091], ["Si", 0.8705, 0.1239, 0.4103], ["Si", 0.6285, 0.8675, 0.409], ["Si", 0.8738, 0.6287, 0.4053], ["Si", 0.9964, 0.2499, 0.3641], ["Si", 0.2479, 0.9999, 0.3614], ["Si", 0.0025, 0.7533, 0.3617], ["Si", 0.2444, 0.4965, 0.362], ["Si", 0.5003, 0.252, 0.3608], ["Si", 0.7496, 0.9975, 0.3627], ["Si", 0.4986, 0.7473, 0.3632], ["Si", 0.7478, 0.4984, 0.3629], ["Si", 0.125, 0.125, 0.3169], ["Si", 0.375, 0.375, 0.3169], ["Si", 0.125, 0.625, 0.3169], ["Si", 0.375, 0.875, 0.3169], ["Si", 0.625, 0.125, 0.3169], ["Si", 0.875, 0.375, 0.3169], ["Si", 0.625, 0.625, 0.3169], ["Si", 0.875, 0.875, 0.3169], ["Si", 0.0, 0.0, 0.2716], ["Si", 0.25, 0.25, 0.2716], ["Si", 0.0, 0.5, 0.2716], ["Si", 0.25, 0.75, 0.2716], ["Si", 0.5, 0.0, 0.2716], ["Si", 0.75, 0.25, 0.2716], ["Si", 0.5, 0.5, 0.2716], ["Si", 0.75, 0.75, 0.2716], ["Si", 0.125, 0.375, 0.2263], ["Si", 0.375, 0.125, 0.2263], ["Si", 0.125, 0.875, 0.2263], ["Si", 0.375, 0.625, 0.2263], ["Si", 0.625, 0.375, 0.2263], ["Si", 0.875, 0.125, 0.2263], ["Si", 0.625, 0.875, 0.2263], ["Si", 0.875, 0.625, 0.2263], ["Si", 0.0, 0.25, 0.1811], ["Si", 0.25, 0.0, 0.1811], ["Si", 0.0, 0.75, 0.1811], ["Si", 0.25, 0.5, 0.1811], ["Si", 0.5, 0.25, 0.1811], ["Si", 0.75, 0.0, 0.1811], ["Si", 0.5, 0.75, 0.1811], ["Si", 0.75, 0.5, 0.1811], ["Si", 0.125, 0.125, 0.1358], ["Si", 0.375, 0.375, 0.1358], ["Si", 0.125, 0.625, 0.1358], ["Si", 0.375, 0.875, 0.1358], ["Si", 0.625, 0.125, 0.1358], ["Si", 0.875, 0.375, 0.1358], ["Si", 0.625, 0.625, 0.1358], ["Si", 0.875, 0.875, 0.1358], ["Si", 0.0005, 1.0, 0.0894], ["Si", 0.2499, 0.2494, 0.0901], ["Si", 0.0016, 0.4995, 0.0888], ["Si", 0.2499, 0.751, 0.091], ["Si", 0.5036, 0.9978, 0.0917], ["Si", 0.7533, 0.2477, 0.0916], ["Si", 0.5025, 0.4999, 0.0905], ["Si", 0.752, 0.7485, 0.0888], ["Si", 0.1269, 0.3699, 0.0427], ["Si", 0.3809, 0.1253, 0.0478], ["Si", 0.1285, 0.8782, 0.0442], ["Si", 0.379, 0.6278, 0.0465], ["Si", 0.6318, 0.3749, 0.0471], ["Si", 0.8774, 0.1267, 0.0441], ["Si", 0.6275, 0.8763, 0.0442], ["Si", 0.8793, 0.6287, 0.0415], ["Si", 0.9824, 0.2647, 0.9963], ["Si", 0.2804, 0.9826, 0.003], ["Si", 0.0309, 0.7341, 0.9973], ["Si", 0.2345, 0.5231, 0.0036], ["Si", 0.5235, 0.2325, 0.0044], ["Si", 0.7272, 0.0275, 0.001], ["Si", 0.4797, 0.7736, 0.0011], ["Si", 0.7786, 0.472, 0.0016], ["Zr", 0.1169, 0.108, 0.556], ["O", 0.8551, 0.2302, 0.6676], ["O", 0.9316, 0.7778, 0.843], ["O", 0.2144, 0.6381, 0.6839], ["O", 0.1827, 0.5393, 0.6072], ["O", 0.9111, 0.4856, 0.7047], ["O", 0.8222, 0.2115, 0.8886], ["O", 0.2455, 0.2696, 0.893], ["O", 0.4673, 0.2915, 0.8601], ["O", 0.4153, 0.3478, 0.772], ["O", 0.1961, 0.685, 0.8568], ["O", 0.0329, 0.0409, 0.502], ["Ti", 0.5885, 0.6147, 0.7456], ["O", 0.368, 0.4165, 0.6545], ["O", 0.6842, 0.21, 0.5966], ["Zr", 0.1435, 0.1141, 0.9071], ["Zr", 0.0334, 0.4508, 0.7593], ["Ti", 0.8273, 0.0503, 0.8986], ["O", 0.613, 0.9564, 0.6519], ["Zr", 0.383, 0.3877, 0.9136], ["O", 0.266, 0.768, 0.5022], ["O", 0.9986, 0.7128, 0.564], ["O", 0.3757, 0.9527, 0.6876], ["O", 0.4656, 0.8986, 0.8298], ["O", 0.7233, 0.4558, 0.8366], ["Ti", 0.544, 0.5896, 0.5508], ["O", 0.6566, 0.2338, 0.809], ["Ti", 0.0748, 0.1254, 0.7785], ["O", 0.9535, 0.4899, 0.8176], ["O", 0.4663, 0.294, 0.9601], ["O", 0.7579, 0.6948, 0.5014], ["O", 0.8786, 0.9155, 0.6656], ["Zr", 0.2904, 0.9528, 0.8174], ["Ti", 0.9102, 0.9406, 0.8121], ["O", 0.6102, 0.2423, 0.7023], ["O", 0.162, 0.1057, 0.6541], ["Zr", 0.1757, 0.6505, 0.5501], ["O", 0.9449, 0.4991, 0.5009], ["O", 0.4873, 0.6011, 0.7951], ["O", 0.0348, 0.9625, 0.6011], ["Zr", 0.5258, 0.0631, 0.694], ["O", 0.518, 0.5115, 0.8889], ["O", 0.4252, 0.95, 0.4826], ["O", 0.5362, 0.7194, 0.9549], ["Zr", 0.3544, 0.6019, 0.6385], ["O", 0.5861, 0.0075, 0.7513], ["O", 0.0172, 0.7782, 0.9452], ["Zr", 0.2353, 0.2818, 0.6543], ["O", 0.0235, 0.098, 0.7212], ["O", 0.2311, 0.0514, 0.959], ["O", 0.2614, 0.0063, 0.5618], ["Zr", 0.575, 0.0364, 0.8149], ["O", 0.7799, 0.9865, 0.9521], ["Ti", 0.9255, 0.8393, 0.6081], ["O", 0.7484, 0.2506, 0.507], ["O", 0.2153, 0.2267, 0.502], ["Zr", 0.8659, 0.7631, 0.7147], ["O", 0.1007, 0.6491, 0.4662], ["Zr", 0.3151, 0.3639, 0.5421], ["Zr", 0.6054, 0.1583, 0.5419], ["Zr", 0.817, 0.2914, 0.8275], ["O", 0.9851, 0.9953, 0.8882], ["O", 0.802, 0.9276, 0.5786], ["O", 0.3764, 0.8754, 0.9867], ["O", 0.3701, 0.3677, 0.4663], ["Zr", 0.8281, 0.3098, 0.6066], ["O", 0.1178, 0.3894, 0.686], ["Zr", 0.381, 0.8827, 0.542], ["O", 0.5356, 0.9914, 0.5634], ["O", 0.1981, 0.5556, 0.7707], ["O", 0.3202, 0.4625, 0.8421], ["O", 0.722, 0.6805, 0.8797], ["Zr", 0.853, 0.5967, 0.5464], ["O", 0.174, 0.1237, 0.8356], ["Zr", 0.5415, 0.4195, 0.8228], ["O", 0.8485, 0.8975, 0.7598], ["O", 0.2891, 0.4897, 0.9552], ["O", 0.375, 0.2049, 0.6911], ["O", 0.7126, 0.5221, 0.9565], ["O", 0.2184, 0.9322, 0.8806], ["O", 0.3056, 0.7403, 0.5884], ["O", 0.5224, 0.5356, 0.4943], ["O", 0.9237, 0.1198, 0.809], ["Ti", 0.2946, 0.6133, 0.8155], ["O", 0.6322, 0.4509, 0.7476], ["Ti", 0.1699, 0.7228, 0.7355], ["O", 0.0732, 0.9373, 0.8013], ["O", 0.5361, 0.7595, 0.5477], ["Ti", 0.2253, 0.0027, 0.7008], ["O", 0.4026, 0.1119, 0.8139], ["O", 0.9639, 0.7075, 0.6563], ["O", 0.0283, 0.2025, 0.95], ["Zr", 0.9693, 0.0782, 0.6572], ["O", 0.6911, 0.5143, 0.5695], ["O", 0.2166, 0.5017, 0.5183], ["Zr", 0.0798, 0.8099, 0.8842], ["O", 0.9233, 0.4791, 0.6021], ["O", 0.1345, 0.2948, 0.7799], ["Ti", 0.6898, 0.595, 0.6376], ["Zr", 0.2964, 0.2661, 0.8235], ["O", 0.1269, 0.6214, 0.9928], ["O", 0.6225, 0.1291, 0.9877], ["Zr", 0.6418, 0.8641, 0.5969], ["Zr", 0.4732, 0.3684, 0.7104], ["O", 0.4125, 0.5105, 0.575], ["O", 0.7751, 0.7118, 0.603], ["O", 0.8772, 0.8783, 0.4681], ["O", 0.6082, 0.1114, 0.4678], ["O", 0.881, 0.3722, 0.9846], ["O", 0.0075, 0.6729, 0.7467], ["O", 0.2375, 0.0547, 0.758], ["O", 0.4718, 0.2684, 0.5412], ["O", 0.2795, 0.7795, 0.7785], ["O", 0.7118, 0.431, 0.6526], ["O", 0.8858, 0.317, 0.7631], ["Zr", 0.7741, 0.3476, 0.7122], ["Zr", 0.8242, 0.6242, 0.8286], ["O", 0.2179, 0.2678, 0.5873], ["O", 0.7434, 0.6724, 0.7719], ["O", 0.5416, 0.6585, 0.6225], ["O", 0.7455, 0.9864, 0.8492], ["O", 0.7057, 0.6792, 0.6909], ["Zr", 0.0411, 0.5414, 0.652], ["Ti", 0.6216, 0.6143, 0.9194], ["O", 0.971, 0.1931, 0.5954], ["O", 0.4724, 0.579, 0.7022], ["O", 0.1325, 0.8655, 0.7052]]}, "definitions": "The barrier for holes is the channel's valence edge less the insulator's, and that for electrons is the insulator's conduction edge less the channel's. By our own rule, the glass's valence edge passes over one filled level for every 20 anions, which in oxides usually puts it 0.2 to 0.7 eV under the highest, and with nitrogen can put it further. Its conduction edge passes over up to as many empty levels that are spread over fewer than ten atoms.", "run_times": ["r²SCAN and HSE06 on the channel's crystal in our DFT code (8 atoms): 26 s on 16 vCPUs (Intel Xeon).", "melt, quench and vibrations of the glass with PET-MAD, 6 runs (99 atoms): 1,515 to 1,631 s each on 4 vCPUs (AMD EPYC).", "r²SCAN relaxation of the glass in our DFT code, 6 runs (99 atoms): 95 to 451 s each on 16 vCPUs (AMD EPYC, Intel Xeon).", "levels of the glass in our DFT code, once with HSE06 and twice with dielectric-dependent PBE0, 6 runs (99 atoms): 178 to 382 s each on 16 vCPUs (AMD EPYC, Intel Xeon).", "melt and quench of the insulator on the channel with PET-MAD, 10 runs (215 atoms): 474 to 1,211 s each on 16 vCPUs (AMD EPYC, Intel Xeon).", "r²SCAN relaxation of the stack in our DFT code, 10 runs (215 atoms): 147 to 498 s each on 16 vCPUs (AMD EPYC, Intel Xeon)."]}